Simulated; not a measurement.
{"formula": "RbTbS2", "space_group": "R-3m", "property": "electric field gradients and quadrupole couplings", "method": {"name": "r²SCAN+rVV10", "program": "our DFT code", "known_error": "In our tests on 74 crystals, 83 quadrupole couplings of various elements lay typically 10% from the measured ones, and within 25% four times in five, though small ones can be far off."}, "notes": ["The gradients are for atoms at rest. Vzz is the tensor's principal value of largest size. A coupling is the size of eQVzz/h, for the isotope's tabulated quadrupole moment Q (Stone, IAEA, INDC(NDS)-0833, 2021).", "Any hyperfine field from the 4f moments of Tb is left out.", "The remaining notes are on the crystal's structure and ground state.", "Tb is calculated as trivalent, with its 4f electrons held in the core, so their moment and levels are left out. Its PAW file is pslibrary's, regenerated with an added f projector that was set by agreement with VASP.", "The gap in r²SCAN+rVV10 is usually too narrow, but the 4f levels that are left out, above all Pr's and Tb's, can really lie inside a wide gap, and make the real one narrower still."], "structure": {"cell": {"a": 4.058, "c": 22.838}, "sites": [["Rb", "3a", 0, 0, 0], ["Tb", "3b", 0, 0, 0.5], ["S", "6c", 0, 0, 0.2315]], "relaxed_in": "r²SCAN+rVV10", "starting_structure": "a measured one from the Crystallography Open Database"}, "values": {"sites": {"Rb": {"Vzz_1e21_V_per_m2": -6.76, "asymmetry": 0.0, "Vzz_axis": "along c", "isotope": "87Rb", "quadrupole_coupling_size_MHz": 21.8, "highest_NQR_line_MHz": 10.9}, "Tb": {"Vzz_1e21_V_per_m2": null}, "S": {"Vzz_1e21_V_per_m2": -0.072, "asymmetry": 0.0, "isotope": "33S", "quadrupole_coupling_size_MHz": 0.121, "highest_NQR_line_MHz": 0.061}}}, "ground_state": {"method": "r²SCAN+rVV10", "program": "our DFT code", "energy_above_hull_meV_per_atom": 0, "magnetic_order_without_4f_moments": "none"}, "notes_on_the_results": {"notes": ["In 10²¹ V/m², Vzz comes out as +4.41 (asymmetry 0.00) at Tb. That isn't given as a value, since the 4f electrons are frozen as a round shell, which leaves out their own gradient."]}, "run_times": {"this_property": ["Our DFT code, r²SCAN+rVV10 single point with electric field gradients (4 atoms, 392 k-points): 7 s on 4 vCPUs (AMD EPYC)."]}}